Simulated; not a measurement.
{"subject": "Diffusion of S along the Σ13 (510)[001] symmetric tilt boundary of Cu (fcc)", "series": ["Solutes and the host's own atoms diffusing along the Σ13 (510)[001] symmetric tilt boundary of Cu (fcc), in which the moving element changes", "Diffusion of S along grain boundaries of Cu (fcc), in which the boundary changes", "Diffusion of S along the Σ13 (510)[001] symmetric tilt boundary of metals, in which the host changes"], "method": "Plane-wave PAW r²SCAN, at a cutoff of 450 eV, with no spin–orbit coupling, zero-point energy, tunnelling or entropy. The periodic cell has 204 sites and one defect, 9.1 Å from its images. Its size is fixed, as are the atoms at its second boundary, 12.1 Å away. The perfect crystal's cell has 108 sites, and meshes that are about as dense. A learned potential proposed the defect's forms and the hops between them, some of several atoms at once, within about 4.5 Å of the boundary. An optimiser of ours then relaxed on r²SCAN's forces the forms that might be lowest, and the forms and saddles of the lowest routes, aiming at 0.03 eV/Å, on 4 k-points and with a Gaussian smearing of 0.25 eV. Those runs had no spin. It passed by those of the host's hops that the potential, corrected by the case's DFT results, put about 0.3 eV or more under their route's top. Hops in which atoms pass from site to site in a ring round the cell were left out. Each relaxed hop was traced from end to end, in steps that move no atom by more than about 1 Å, so a short one may have no points but its ends and its top. No frequencies were calculated. Each energy is a single point on 25 k-points, with a search for lower electronic states, extrapolated from a smearing of 0.15 eV. There the program solves a few k-points and interpolates to the rest, and the search's trials take a coarser mesh. The other methods are such single points on r²SCAN's deciding structures, on 25 k-points, scaled to their own volume of Cu: PBEsol (360 eV, lengths × 0.9964) and RPBE (360 eV, lengths × 1.0269). Lengths, charges and moments are r²SCAN's. A route is a chain of hops that carries S on without end, at least partly along the named direction, and its migration barrier is its highest point over that defect's lowest form. A guest and its vacancy or extra atom travel together, within about half the cell's width, so routes on which they part are left out. Each activation energy counts from the lowest state in its own cell, so where the boundary binds the mover it can have a higher one than the crystal and still carry more. An activation energy adds the cost of forming that defect from the lowest state of S in the same cell, with the host's atoms taken from or given to the perfect crystal.", "known_errors": "In random cases without a gap, a second search, twice as hard and on another potential, changed the easiest direction's value by 0.03 eV on average (2% of the mean value), and by over 0.1 eV in 4 of 32, and the other direction's by 0.02 eV on average (1% of the mean value), and by over 0.1 eV in 3 of 32. In tests, mostly of metals' grain boundaries, a new search in a cell of about twice the area changed the easiest direction's value by 0.15 eV on average (8% of the mean value), and by over 0.1 eV in 7 of 12, and the other direction's by 0.13 eV on average (6% of the mean value), and by over 0.1 eV in 3 of 11. One ordered boundary or interface at 0 K isn't a real one, which is more disordered and has many routes.", "lab_check": "This sort missed its lab check, of activation energies in metals. Differences between guests in one metal were off by 0.41 eV, or 148% of their measured size. Differences between metals' self-diffusion were off by 0.50 eV, or 54% of their measured size. Most guests' measurements are of the triple product, which includes segregation, and were compared with the route's top over the guest in the perfect crystal. The median of three of our higher-energy boundaries stood for a polycrystal. Each was taken in its easiest direction, though a real polycrystal needs the harder ones too.", "clean_boundary": {"method": "r²SCAN", "crystal": "fcc", "sigma": 13, "disorientation_deg": 22.62, "energy_J_m2": 0.942, "excess_volume_A": 0.22, "work_of_separation_J_m2": 2.78, "roomiest_hole_radius_A": 2.04, "roomiest_hole_radius_in_the_bulk_A": 1.79, "repeat_in_coincidence_cells": 1, "found_by": "A search of 1,031 trials on interatomic potentials, ranked by the learned PET-MAD, varied the grains' slide, the boundary's number of atoms and its repeat, at the crystal's composition. r²SCAN relaxed the lowest candidates, and this is the lowest of those that ended soundly, or the simplest that ties with it. Another form lies within 3% of its energy."}, "doubts": ["Some of these results are doubtful; see the notes after them."], "in_the_perfect_crystal": [{"defect": "S on a site", "searched": {"PET-MAD": {"starts": 5, "forms": 1}, "r²SCAN": {"forms": 1}}, "forms": [{"form": "A", "S": {"neighbours_A": {"Cu": [2.55, 2.55, 2.55, 2.56, 2.56, 2.56, 2.56, 2.56, 2.57, 2.57, 2.57, 2.57]}, "next_atom_beyond_those_A": 3.59, "Voronoi_volume_A3": 11.9, "from_the_nearest_Cu_site_A": 0.01, "Bader_charge_e": -0.75}, "over_the_lowest_form_eV": {"r²SCAN": 0.0}}], "lowest_form_over_the_lowest_state_of_S_here_eV": {"r²SCAN": 0.0, "PBEsol": 0.0, "RPBE": 0.0}}, {"defect": "S in place of Cu, with one Cu vacancy", "searched": {"PET-MAD": {"starts": 20, "forms": 5, "paths": 9}, "r²SCAN": {"forms": 1, "paths": 2}}, "forms": [{"form": "A", "S": {"neighbours_A": {"Cu": [2.4, 2.4, 2.41, 2.41, 2.55, 2.58, 2.7, 2.71, 2.72, 2.72, 2.81]}, "next_atom_beyond_those_A": 3.39, "Voronoi_volume_A3": 13.1, "from_the_nearest_Cu_site_A": 0.29, "Bader_charge_e": -0.74}, "emptiest_Cu_site_before_it_was_emptied": {"neighbours_A": {"Cu": [2.53, 2.53, 2.53, 2.53, 2.53, 2.53, 2.53, 2.53, 2.53, 2.53, 2.53, 2.53]}, "next_atom_beyond_those_A": 3.58, "Voronoi_volume_A3": 11.4}, "nearest_atom_to_that_site_now_A": 2.24, "S_to_that_A": 2.24, "over_the_lowest_form_eV": {"r²SCAN": 0.0}}], "lowest_form_over_the_lowest_state_of_S_here_eV": {"r²SCAN": 0.73, "PBEsol": 0.87, "RPBE": 0.64}, "main_hops": [{"hop": 1, "between_forms": ["A", "A"], "atoms_that_move_A": [["S", 1.96]], "S_at_the_top": {"neighbours_A": {"Cu": [2.25, 2.26, 2.29, 2.29]}, "next_atom_beyond_those_A": 2.73, "Voronoi_volume_A3": 14.4, "Bader_charge_e": -0.71}, "top_over_its_two_ends_eV": {"r²SCAN": [0.2, 0.2]}, "top_over_the_lowest_form_eV": {"r²SCAN": 0.2}}, {"hop": 2, "between_forms": ["A", "A"], "atoms_that_move_A": [["Cu", 2.5]], "Cu_at_the_top": {"neighbours_A": {"S": [2.25], "Cu": [2.34, 2.36, 2.36, 2.75, 2.75, 2.75, 2.76]}, "next_atom_beyond_those_A": 3.29, "Voronoi_volume_A3": 14.5, "Bader_charge_e": 0.2}, "top_over_its_two_ends_eV": {"r²SCAN": [0.74, 0.74]}, "top_over_the_lowest_form_eV": {"r²SCAN": 0.74}}], "lowest_route_in_any_direction": {"hops_in_a_repeat": 4, "repeat_A": 2.53, "highest_hop": 2, "migration_barrier_eV": {"r²SCAN": 0.74, "PBEsol": 0.74, "RPBE": 0.64}}}, {"defect": "S as an interstitial, or on a site beside an interstitial Cu atom", "not_calculated": "The learned potential put this defect's forms, and any routes that it found, over 1 eV above another's."}], "at_the_boundary": [{"defect": "S on a site", "searched": {"PET-MAD": {"starts": 31, "forms": 15}, "r²SCAN": {"forms": 2}}, "forms": [{"form": "A", "S": {"height_A": 1.23, "neighbours_A": {"Cu": [2.27, 2.33, 2.36, 2.37, 2.41, 2.47, 2.6, 2.61]}, "next_atom_beyond_those_A": 2.96, "Voronoi_volume_A3": 12.5, "from_the_nearest_Cu_site_A": 0.08, "Bader_charge_e": -0.78}, "over_the_lowest_form_eV": {"r²SCAN": 0.0}}]}, {"defect": "S in place of Cu, with one Cu vacancy", "searched": {"PET-MAD": {"starts": 292, "forms": 262, "paths": 371}, "r²SCAN": {"forms": 23, "paths": 16, "further_tops_looked_at": 24}}, "forms": [{"form": "A", "S": {"height_A": 1.24, "neighbours_A": {"Cu": [2.21, 2.32, 2.36, 2.37, 2.39, 2.39, 2.44]}, "next_atom_beyond_those_A": 2.96, "Voronoi_volume_A3": 12.1, "from_the_nearest_Cu_site_A": 0.11, "Bader_charge_e": -0.8}, "emptiest_Cu_site_before_it_was_emptied": {"height_A": 0.0, "neighbours_A": {"Cu": [2.37, 2.37, 2.37, 2.37, 2.38, 2.38, 2.41, 2.41, 2.51, 2.51]}, "next_atom_beyond_those_A": 3.21, "Voronoi_volume_A3": 10.6}, "nearest_atom_to_that_site_now_A": 2.13, "S_to_that_A": 2.39, "over_the_lowest_form_eV": {"r²SCAN": 0.0}}, {"form": "B", "S": {"height_A": 1.23, "neighbours_A": {"Cu": [2.26, 2.31, 2.32, 2.39, 2.4, 2.49, 2.54, 2.67]}, "next_atom_beyond_those_A": 2.92, "Voronoi_volume_A3": 12.4, "from_the_nearest_Cu_site_A": 0.13, "Bader_charge_e": -0.78}, "emptiest_Cu_site_before_it_was_emptied": {"height_A": 1.16, "neighbours_A": {"Cu": [2.31, 2.36, 2.41, 2.42, 2.42, 2.5, 2.56, 2.56, 2.65, 2.65]}, "next_atom_beyond_those_A": 3.36, "Voronoi_volume_A3": 11.9}, "nearest_atom_to_that_site_now_A": 1.99, "S_to_that_A": 3.49, "over_the_lowest_form_eV": {"r²SCAN": 0.64}}, {"form": "C", "S": {"height_A": 0.4, "neighbours_A": {"Cu": [2.25, 2.27, 2.31, 2.31, 2.32, 2.51, 2.6, 2.61]}, "next_atom_beyond_those_A": 3.15, "Voronoi_volume_A3": 12.5, "from_the_nearest_Cu_site_A": 1.79, "Bader_charge_e": -0.78}, "emptiest_Cu_site_before_it_was_emptied": {"height_A": 1.16, "neighbours_A": {"Cu": [2.31, 2.36, 2.41, 2.42, 2.42, 2.5, 2.56, 2.56, 2.65, 2.65]}, "next_atom_beyond_those_A": 3.36, "Voronoi_volume_A3": 11.9}, "nearest_atom_to_that_site_now_A": 1.97, "S_to_that_A": 1.97, "over_the_lowest_form_eV": {"r²SCAN": 0.64}}, {"form": "D", "S": {"height_A": 1.24, "neighbours_A": {"Cu": [2.26, 2.31, 2.36, 2.37, 2.41, 2.43, 2.62, 2.62]}, "next_atom_beyond_those_A": 2.98, "Voronoi_volume_A3": 12.4, "from_the_nearest_Cu_site_A": 0.09, "Bader_charge_e": -0.78}, "emptiest_Cu_site_before_it_was_emptied": {"height_A": 1.52, "neighbours_A": {"Cu": [2.37, 2.37, 2.44, 2.44, 2.49, 2.49, 2.56, 2.56, 2.57, 2.63, 2.63]}, "next_atom_beyond_those_A": 3.04, "Voronoi_volume_A3": 11.7}, "nearest_atom_to_that_site_now_A": 1.89, "S_to_that_A": 5.65, "over_the_lowest_form_eV": {"r²SCAN": 0.72}}, {"form": "E", "S": {"height_A": 1.25, "neighbours_A": {"Cu": [2.27, 2.33, 2.33, 2.39, 2.39, 2.47, 2.54, 2.65]}, "next_atom_beyond_those_A": 2.96, "Voronoi_volume_A3": 12.5, "from_the_nearest_Cu_site_A": 0.14, "Bader_charge_e": -0.77}, "emptiest_Cu_site_before_it_was_emptied": {"height_A": 1.52, "neighbours_A": {"Cu": [2.37, 2.37, 2.44, 2.44, 2.49, 2.49, 2.56, 2.56, 2.57, 2.63, 2.63]}, "next_atom_beyond_those_A": 3.04, "Voronoi_volume_A3": 11.7}, "nearest_atom_to_that_site_now_A": 1.55, "S_to_that_A": 5.57, "host_atoms_well_off_their_sites": 2, "over_the_lowest_form_eV": {"r²SCAN": 0.79}}, {"form": "F", "S": {"height_A": 1.14, "neighbours_A": {"Cu": [2.29, 2.29, 2.4, 2.41, 2.5, 2.5, 2.51]}, "next_atom_beyond_those_A": 3.1, "Voronoi_volume_A3": 13.5, "from_the_nearest_Cu_site_A": 0.78, "Bader_charge_e": -0.78}, "emptiest_Cu_site_before_it_was_emptied": {"height_A": 0.0, "neighbours_A": {"Cu": [2.46, 2.46, 2.51, 2.51, 2.52, 2.52, 2.52, 2.52, 2.56, 2.56, 2.57, 2.57]}, "next_atom_beyond_those_A": 3.53, "Voronoi_volume_A3": 11.4}, "nearest_atom_to_that_site_now_A": 2.07, "S_to_that_A": 2.07, "over_the_lowest_form_eV": {"r²SCAN": 1.31}}, {"form": "G", "S": {"height_A": 0.03, "neighbours_A": {"Cu": [2.29, 2.35, 2.4, 2.42, 2.53, 2.6, 2.63, 2.64, 2.78, 2.8, 2.9]}, "next_atom_beyond_those_A": 3.52, "Voronoi_volume_A3": 12.5, "from_the_nearest_Cu_site_A": 0.28, "Bader_charge_e": -0.76}, "emptiest_Cu_site_before_it_was_emptied": {"height_A": 1.77, "neighbours_A": {"Cu": [2.38, 2.44, 2.49, 2.49, 2.51, 2.51, 2.52, 2.52, 2.61, 2.63, 2.63, 2.67]}, "next_atom_beyond_those_A": 3.35, "Voronoi_volume_A3": 11.4}, "nearest_atom_to_that_site_now_A": 2.05, "S_to_that_A": 2.46, "over_the_lowest_form_eV": {"r²SCAN": 1.64}}], "lowest_form_over_the_lowest_state_of_S_here_eV": {"r²SCAN": 0.0, "PBEsol": 0.0, "RPBE": 0.0}, "main_hops": [{"hop": 1, "between_forms": ["B", "C"], "atoms_that_move_A": [["S", 1.91]], "S_at_the_top": {"height_A": 0.69, "neighbours_A": {"Cu": [2.22, 2.22, 2.24, 2.31, 2.53, 2.58]}, "next_atom_beyond_those_A": 2.81, "Voronoi_volume_A3": 13.1, "Bader_charge_e": -0.75}, "top_over_its_two_ends_eV": {"r²SCAN": [0.14, 0.13]}, "top_over_the_lowest_form_eV": {"r²SCAN": 0.78}}, {"hop": 2, "between_forms": ["E", "B"], "atoms_that_move_A": [["Cu", 1.59]], "Cu_at_the_top": {"height_A": 1.03, "neighbours_A": {"Cu": [2.27, 2.32, 2.35, 2.42, 2.51, 2.59, 2.7, 2.72, 2.86]}, "next_atom_beyond_those_A": 2.89, "Voronoi_volume_A3": 12.9, "Bader_charge_e": 0.05}, "top_over_its_two_ends_eV": {"r²SCAN": [0.13, 0.28]}, "top_over_the_lowest_form_eV": {"r²SCAN": 0.92}}, {"hop": 3, "between_forms": ["E", "D"], "atoms_that_move_A": [["Cu", 1.75], ["Cu", 1.06]], "Cu_at_the_top": {"height_A": 0.95, "neighbours_A": {"Cu": [2.27, 2.32, 2.33, 2.43, 2.54, 2.55, 2.55, 2.63]}, "next_atom_beyond_those_A": 3.07, "Voronoi_volume_A3": 12.8, "Bader_charge_e": -0.02}, "top_over_its_two_ends_eV": {"r²SCAN": [0.16, 0.23]}, "top_over_the_lowest_form_eV": {"r²SCAN": 0.95}}, {"hop": 4, "between_forms": ["G", "F"], "atoms_that_move_A": [["Cu", 2.24], ["S", 1.84]], "S_at_the_top": {"height_A": 0.17, "neighbours_A": {"Cu": [2.23, 2.35, 2.41, 2.45, 2.49, 2.5, 2.54, 2.55, 2.61, 2.82, 2.87]}, "next_atom_beyond_those_A": 3.41, "Voronoi_volume_A3": 11.6, "Bader_charge_e": -0.78}, "top_over_its_two_ends_eV": {"r²SCAN": [0.39, 0.71]}, "top_over_the_lowest_form_eV": {"r²SCAN": 2.03}}], "lowest_route_along_[001]": {"hops_in_a_repeat": 12, "repeat_A": {"[001]": 3.58, "[1-50]": 0.0}, "highest_hop": 3, "migration_barrier_eV": {"r²SCAN": 0.95, "PBEsol": 0.95, "RPBE": 0.82}}, "lowest_route_along_[1-50]": {"hops_in_a_repeat": 17, "repeat_A": {"[001]": 3.58, "[1-50]": 9.12}, "highest_hop": 4, "migration_barrier_eV": {"r²SCAN": 2.03, "PBEsol": 2.0, "RPBE": 1.74}}}, {"defect": "S as an interstitial, or on a site beside an interstitial Cu atom", "searched": {"PET-MAD": {"starts": 183, "forms": 82, "paths": 739}, "r²SCAN": {"forms": 28, "paths": 29, "further_tops_looked_at": 28}}, "forms": [{"form": "A", "S": {"height_A": 0.28, "neighbours_A": {"Cu": [2.22, 2.22, 2.24, 2.26, 2.35, 2.35, 2.58]}, "next_atom_beyond_those_A": 3.18, "Voronoi_volume_A3": 11.7, "from_the_nearest_Cu_site_A": 1.63, "Bader_charge_e": -0.82}, "Cu_atom_farthest_off_a_site": {"height_A": 0.08, "neighbours_A": {"S": [2.22], "Cu": [2.35, 2.38, 2.39, 2.41, 2.49, 2.51, 2.68, 2.7, 2.88, 2.92]}, "next_atom_beyond_those_A": 3.46, "Voronoi_volume_A3": 12.2, "from_the_nearest_Cu_site_A": 1.84}, "S_to_that_A": 2.22, "host_atoms_well_off_their_sites": 2, "over_the_lowest_form_eV": {"r²SCAN": 0.0}}, {"form": "B", "S": {"height_A": 0.88, "neighbours_A": {"Cu": [2.26, 2.29, 2.29, 2.31, 2.39, 2.5, 2.57]}, "next_atom_beyond_those_A": 3.04, "Voronoi_volume_A3": 12.5, "from_the_nearest_Cu_site_A": 0.77, "Bader_charge_e": -0.75}, "Cu_atom_farthest_off_a_site": {"height_A": 0.36, "neighbours_A": {"Cu": [2.33, 2.35, 2.39, 2.4, 2.46, 2.47, 2.51, 2.54, 2.7], "S": [2.39]}, "next_atom_beyond_those_A": 3.18, "Voronoi_volume_A3": 11.3, "from_the_nearest_Cu_site_A": 1.76}, "S_to_that_A": 2.39, "host_atoms_well_off_their_sites": 1, "over_the_lowest_form_eV": {"r²SCAN": 0.04}}, {"form": "C", "S": {"height_A": 0.05, "neighbours_A": {"Cu": [2.25, 2.3, 2.31, 2.32, 2.33, 2.34, 2.34, 2.63, 2.63, 2.77, 2.9]}, "next_atom_beyond_those_A": 3.69, "Voronoi_volume_A3": 10.4, "from_the_nearest_Cu_site_A": 1.81, "Bader_charge_e": -0.81}, "over_the_lowest_form_eV": {"r²SCAN": 0.44}}, {"form": "D", "S": {"height_A": 1.61, "neighbours_A": {"Cu": [2.23, 2.33, 2.36, 2.37, 2.37, 2.38, 2.38, 2.47, 2.48]}, "next_atom_beyond_those_A": 3.01, "Voronoi_volume_A3": 10.7, "from_the_nearest_Cu_site_A": 0.56, "Bader_charge_e": -0.79}, "Cu_atom_farthest_off_a_site": {"height_A": 0.38, "neighbours_A": {"S": [2.33], "Cu": [2.35, 2.4, 2.4, 2.43, 2.45, 2.45, 2.48, 2.48, 2.48]}, "next_atom_beyond_those_A": 3.26, "Voronoi_volume_A3": 10.9, "from_the_nearest_Cu_site_A": 1.83}, "S_to_that_A": 2.33, "host_atoms_well_off_their_sites": 1, "over_the_lowest_form_eV": {"r²SCAN": 0.7}}, {"form": "E", "S": {"height_A": 0.0, "neighbours_A": {"Cu": [2.41, 2.46, 2.46, 2.54, 2.54, 2.55, 2.56, 2.56, 2.61, 2.62, 2.66, 2.66]}, "next_atom_beyond_those_A": 3.58, "Voronoi_volume_A3": 11.7, "from_the_nearest_Cu_site_A": 0.05, "Bader_charge_e": -0.76}, "Cu_atom_farthest_off_a_site": {"height_A": 0.01, "neighbours_A": {"Cu": [2.3, 2.35, 2.35, 2.35, 2.35, 2.37, 2.37, 2.52, 2.53, 2.69, 2.71]}, "next_atom_beyond_those_A": 3.64, "Voronoi_volume_A3": 10.4, "from_the_nearest_Cu_site_A": 1.84}, "S_to_that_A": 5.09, "host_atoms_well_off_their_sites": 1, "over_the_lowest_form_eV": {"r²SCAN": 1.14}}, {"form": "F", "S": {"height_A": 1.48, "neighbours_A": {"Cu": [2.25, 2.28, 2.29, 2.31, 2.33, 2.35, 2.52, 2.61]}, "next_atom_beyond_those_A": 3.19, "Voronoi_volume_A3": 12.1, "from_the_nearest_Cu_site_A": 0.8, "Bader_charge_e": -0.8}, "Cu_atom_farthest_off_a_site": {"height_A": 0.27, "neighbours_A": {"Cu": [2.3, 2.35, 2.37, 2.4, 2.42, 2.42, 2.43, 2.47, 2.5, 2.53]}, "next_atom_beyond_those_A": 3.14, "Voronoi_volume_A3": 10.9, "from_the_nearest_Cu_site_A": 1.9}, "S_to_that_A": 4.34, "host_atoms_well_off_their_sites": 3, "over_the_lowest_form_eV": {"r²SCAN": 1.51}}], "main_hops": [{"hop": 1, "between_forms": ["B", "C"], "atoms_that_move_A": [["Cu", 1.69], ["S", 1.55]], "S_at_the_top": {"height_A": 0.47, "neighbours_A": {"Cu": [2.23, 2.3, 2.3, 2.31, 2.34, 2.35, 2.57, 2.72, 2.73]}, "next_atom_beyond_those_A": 3.03, "Voronoi_volume_A3": 11.3, "Bader_charge_e": -0.77}, "top_over_its_two_ends_eV": {"r²SCAN": [0.43, 0.03]}, "top_over_the_lowest_form_eV": {"r²SCAN": 0.48}}, {"hop": 2, "between_forms": ["F", "E"], "atoms_that_move_A": [["S", 1.98], ["Cu", 1.71], ["Cu", 1.21]], "S_at_the_top": {"height_A": 0.9, "neighbours_A": {"Cu": [2.25, 2.26, 2.31, 2.36, 2.4, 2.51, 2.53]}, "next_atom_beyond_those_A": 2.8, "Voronoi_volume_A3": 12.7, "Bader_charge_e": -0.74}, "top_over_its_two_ends_eV": {"r²SCAN": [0.19, 0.56]}, "top_over_the_lowest_form_eV": {"r²SCAN": 1.7}}, {"hop": 3, "between_forms": ["F", "D"], "atoms_that_move_A": [["Cu", 2.43], ["Cu", 2.43], ["Cu", 2.06], ["Cu", 1.11]], "Cu_at_the_top": {"height_A": 0.03, "neighbours_A": {"Cu": [2.37, 2.4, 2.41, 2.41, 2.42, 2.49, 2.62, 2.8, 2.81]}, "next_atom_beyond_those_A": 3.05, "Voronoi_volume_A3": 13.1, "Bader_charge_e": 0.04}, "top_over_its_two_ends_eV": {"r²SCAN": [0.33, 1.14]}, "top_over_the_lowest_form_eV": {"r²SCAN": 1.84}}], "lowest_route_along_[001]": {"hops_in_a_repeat": 4, "repeat_A": {"[001]": 3.58, "[1-50]": 0.0}, "highest_hop": 1, "migration_barrier_eV": {"r²SCAN": 0.48, "PBEsol": 0.38, "RPBE": 0.38}}, "lowest_route_along_[1-50]": {"hops_in_a_repeat": 10, "repeat_A": {"[001]": 0.0, "[1-50]": 9.12}, "highest_hop": 3, "migration_barrier_eV": {"r²SCAN": 1.84, "PBEsol": 1.81, "RPBE": 1.56}}}], "result": {"in the perfect crystal": {"carried_in_r²SCAN_by": "S in place of Cu, with one Cu vacancy", "activation_energy_eV": {"r²SCAN": 1.47, "PBEsol": 1.61, "RPBE": 1.28}}, "along [001]": {"carried_in_r²SCAN_by": "S as an interstitial, or on a site beside an interstitial Cu atom", "activation_energy_eV": {"r²SCAN": 0.72, "PBEsol": 0.62, "RPBE": 0.62}}, "along [1-50]": {"carried_in_r²SCAN_by": "S in place of Cu, with one Cu vacancy", "activation_energy_eV": {"r²SCAN": 2.03, "PBEsol": 2.0, "RPBE": 1.74}}, "segregation_energy_eV_negative_if_bound": {"r²SCAN": -1.2, "PBEsol": -1.06, "RPBE": -1.02}, "easiest_top_over_the_lowest_state_in_the_perfect_crystal_eV": {"r²SCAN": -0.48, "PBEsol": -0.44, "RPBE": -0.4}, "easiest_direction_less_the_perfect_crystal_eV": {"r²SCAN": -0.76, "PBEsol": -1.0, "RPBE": -0.67}, "agreement": "The methods agree on the sign. In r²SCAN, PBEsol and RPBE the activation energy is lower along the boundary. They span 0.33 eV, or 33% of the largest.", "with_the_segregation_energy_counted": {"about": "That difference plus the segregation energy is the change in the activation energy of the flux of S, while it's dilute and in equilibrium with the perfect crystal. A strongly bound one soon fills its sites, and then gains less.", "easiest_direction_less_the_perfect_crystal_eV": {"r²SCAN": -1.96, "PBEsol": -2.05, "RPBE": -1.68}, "agreement": "The methods agree on the sign. In r²SCAN, PBEsol and RPBE that flux has a lower activation energy along the boundary. They span 0.37 eV, or 18% of the largest."}, "log10_rates": {"about": "The common logarithm of (kT/h) exp(−E/kT), per second, with that activation energy as E. The prefactor is assumed, and entropies and correlation are left out, so it may be off by a few powers of ten.", "at_100_C": {"easiest direction": {"r²SCAN": 3.2, "PBEsol": 4.5, "RPBE": 4.5, "spread": 1.3}, "perfect crystal": {"r²SCAN": -7.0, "PBEsol": -8.9, "RPBE": -4.4, "spread": 4.5}}, "at_400_C": {"easiest direction": {"r²SCAN": 7.8, "PBEsol": 8.5, "RPBE": 8.5, "spread": 0.7}, "perfect crystal": {"r²SCAN": 2.1, "PBEsol": 1.1, "RPBE": 3.6, "spread": 2.5}}}}, "structures": {"of": "S as an interstitial, or on a site beside an interstitial Cu atom, at the boundary, relaxed in r²SCAN", "cell_A": [[10.727, 0.0, 0.0], [0.0, 9.1162, 0.0], [0.0, 0.0, 24.288]], "boundary_at_z_A": 12.14, "symbols": "Cu Cu Cu Cu Cu Cu Cu Cu Cu Cu Cu Cu Cu Cu Cu Cu Cu Cu Cu Cu Cu Cu Cu Cu Cu Cu Cu Cu Cu Cu Cu Cu Cu Cu Cu Cu Cu Cu Cu Cu Cu Cu Cu Cu Cu Cu Cu Cu Cu Cu Cu Cu Cu Cu Cu Cu Cu Cu Cu Cu Cu Cu Cu Cu Cu Cu Cu Cu Cu Cu Cu Cu Cu Cu Cu Cu Cu Cu Cu Cu Cu Cu Cu Cu Cu Cu Cu Cu Cu Cu Cu Cu Cu Cu Cu Cu Cu Cu Cu Cu Cu Cu Cu Cu Cu Cu Cu Cu Cu Cu Cu Cu Cu Cu Cu Cu Cu Cu Cu Cu Cu Cu Cu Cu Cu Cu Cu Cu Cu Cu Cu Cu Cu Cu Cu Cu Cu Cu Cu Cu Cu Cu Cu Cu Cu Cu Cu Cu Cu Cu Cu Cu Cu Cu Cu Cu Cu Cu Cu Cu Cu Cu Cu Cu Cu Cu Cu Cu Cu Cu Cu Cu Cu Cu Cu Cu Cu Cu Cu Cu Cu Cu Cu Cu Cu Cu Cu Cu Cu Cu Cu Cu Cu Cu Cu Cu Cu Cu Cu Cu Cu Cu Cu Cu S", "lowest_form_A": [[2.68, 0.61, 0.0], [0.89, 7.96, 0.0], [2.68, 6.13, 0.0], [0.89, 4.29, 0.0], [2.68, 2.72, 1.16], [0.89, 0.92, 1.52], [2.68, 8.12, 1.77], [0.89, 6.4, 1.9], [0.89, 6.4, 22.39], [2.68, 8.12, 22.52], [0.89, 0.92, 22.77], [2.68, 2.72, 23.13], [6.26, 0.61, 0.0], [4.47, 7.96, 0.0], [6.26, 6.13, 0.0], [4.47, 4.29, 0.0], [6.26, 2.72, 1.16], [4.47, 0.92, 1.52], [6.26, 8.12, 1.77], [4.47, 6.4, 1.9], [4.47, 6.4, 22.39], [6.26, 8.12, 22.52], [4.47, 0.92, 22.77], [6.26, 2.72, 23.13], [9.83, 0.61, 0.0], [8.04, 7.96, 0.0], [9.83, 6.13, 0.0], [8.04, 4.29, 0.0], [9.83, 2.72, 1.16], [8.04, 0.92, 1.52], [9.83, 8.12, 1.77], [8.04, 6.4, 1.9], [8.04, 6.4, 22.39], [9.83, 8.12, 22.52], [8.04, 0.92, 22.77], [9.83, 2.72, 23.13], [2.68, 4.81, 2.23], [0.89, 3.08, 2.73], [2.68, 1.21, 3.15], [0.9, 8.51, 3.48], [2.69, 6.78, 3.8], [0.9, 5.11, 4.09], [2.68, 3.38, 4.42], [0.9, 1.58, 4.8], [2.69, 8.9, 5.2], [0.9, 7.15, 5.57], [2.69, 5.41, 5.9], [0.9, 3.69, 6.19], [2.69, 1.96, 6.51], [0.9, 0.19, 6.88], [2.68, 7.51, 7.3], [0.9, 5.73, 7.66], [2.7, 3.99, 8.02], [0.9, 2.32, 8.28], [2.69, 0.6, 8.58], [0.9, 7.89, 8.95], [2.64, 6.07, 9.41], [0.9, 4.28, 9.75], [2.73, 2.64, 10.19], [0.9, 0.99, 10.33], [2.67, 8.32, 10.52], [0.9, 8.58, 12.17], [2.74, 1.16, 12.15], [0.9, 2.79, 12.19], [3.13, 4.41, 12.27], [-0.56, 6.66, 12.23], [2.7, 8.36, 13.81], [0.9, 1.0, 13.98], [2.72, 2.66, 14.12], [0.9, 4.36, 14.35], [2.68, 6.08, 14.82], [0.9, 7.88, 15.31], [2.69, 0.63, 15.73], [0.9, 2.37, 15.98], [2.69, 4.02, 16.24], [0.9, 5.73, 16.56], [2.68, 7.51, 16.98], [0.9, 0.21, 17.39], [2.68, 1.98, 17.78], [0.9, 3.71, 18.09], [2.67, 5.42, 18.38], [0.9, 7.15, 18.7], [2.68, 8.91, 19.09], [0.9, 1.59, 19.49], [2.68, 3.39, 19.87], [0.9, 5.12, 20.2], [2.68, 6.79, 20.49], [0.9, 8.51, 20.81], [2.68, 1.21, 21.14], [0.9, 3.09, 21.56], [2.68, 4.82, 22.06], [6.26, 4.81, 2.23], [4.47, 3.08, 2.74], [6.26, 1.21, 3.14], [4.47, 8.51, 3.48], [6.26, 6.78, 3.8], [4.48, 5.11, 4.1], [6.26, 3.37, 4.43], [4.48, 1.58, 4.81], [6.26, 8.9, 5.2], [4.47, 7.14, 5.58], [6.26, 5.41, 5.91], [4.47, 3.68, 6.2], [6.26, 1.94, 6.53], [4.48, 0.17, 6.9], [6.26, 7.49, 7.29], [4.46, 5.71, 7.69], [6.26, 3.98, 8.0], [4.49, 2.3, 8.3], [6.26, 0.54, 8.62], [4.48, 7.87, 8.96], [6.26, 6.0, 9.37], [4.49, 4.26, 9.88], [6.26, 2.62, 10.16], [4.5, 0.92, 10.34], [6.27, 8.12, 10.64], [4.49, 6.35, 10.96], [4.4, 8.43, 12.16], [6.27, 0.94, 12.15], [4.72, 2.75, 12.14], [6.26, 4.75, 11.95], [4.6, 6.33, 13.32], [6.26, 8.16, 13.69], [4.51, 0.94, 13.97], [6.26, 2.64, 14.13], [4.52, 4.27, 14.45], [6.26, 6.04, 15.0], [4.49, 7.88, 15.34], [6.26, 0.56, 15.69], [4.48, 2.31, 16.01], [6.26, 3.98, 16.31], [4.45, 5.73, 16.62], [6.26, 7.52, 17.03], [4.47, 0.19, 17.4], [6.26, 1.95, 17.78], [4.46, 3.7, 18.1], [6.26, 5.42, 18.38], [4.46, 7.15, 18.71], [6.26, 8.91, 19.1], [4.47, 1.59, 19.49], [6.26, 3.39, 19.86], [4.47, 5.12, 20.19], [6.26, 6.78, 20.49], [4.47, 8.51, 20.81], [6.26, 1.22, 21.14], [4.47, 3.08, 21.55], [6.26, 4.81, 22.06], [9.83, 4.81, 2.23], [8.04, 3.08, 2.74], [9.83, 1.21, 3.15], [8.04, 8.51, 3.48], [9.83, 6.78, 3.8], [8.04, 5.11, 4.1], [9.83, 3.38, 4.42], [8.04, 1.58, 4.81], [9.83, 8.9, 5.2], [8.05, 7.14, 5.58], [9.84, 5.41, 5.9], [8.05, 3.68, 6.2], [9.83, 1.96, 6.51], [8.05, 0.18, 6.9], [9.84, 7.51, 7.3], [8.07, 5.71, 7.69], [9.82, 3.99, 8.02], [8.04, 2.3, 8.3], [9.84, 0.6, 8.58], [8.05, 7.86, 8.96], [9.89, 6.07, 9.41], [8.04, 4.26, 9.88], [9.8, 2.65, 10.19], [8.03, 0.92, 10.34], [9.86, 8.31, 10.52], [8.04, 6.36, 10.96], [8.13, 8.42, 12.16], [9.79, 1.16, 12.15], [7.81, 2.74, 12.14], [9.4, 4.41, 12.28], [7.92, 6.33, 13.31], [9.84, 8.36, 13.81], [8.02, 0.94, 13.97], [9.81, 2.66, 14.12], [8.01, 4.27, 14.45], [9.85, 6.07, 14.82], [8.04, 7.88, 15.34], [9.84, 0.63, 15.74], [8.04, 2.31, 16.01], [9.84, 4.02, 16.24], [8.08, 5.73, 16.62], [9.85, 7.52, 16.97], [8.05, 0.19, 17.4], [9.84, 1.99, 17.78], [8.06, 3.7, 18.1], [9.85, 5.42, 18.38], [8.06, 7.15, 18.71], [9.84, 8.91, 19.09], [8.05, 1.59, 19.49], [9.84, 3.39, 19.87], [8.05, 5.12, 20.19], [9.84, 6.79, 20.49], [8.05, 8.51, 20.81], [9.84, 1.21, 21.14], [8.04, 3.08, 21.55], [9.83, 4.82, 22.06], [2.36, 6.66, 12.22], [0.9, 5.03, 11.86]], "top_of_the_easiest_route_A": [[2.68, 0.61, 0.0], [0.89, 7.96, 0.0], [2.68, 6.13, 0.0], [0.89, 4.29, 0.0], [2.68, 2.72, 1.16], [0.89, 0.92, 1.52], [2.68, 8.12, 1.77], [0.89, 6.4, 1.9], [0.89, 6.4, 22.39], [2.68, 8.12, 22.52], [0.89, 0.92, 22.77], [2.68, 2.72, 23.13], [6.26, 0.61, 0.0], [4.47, 7.96, 0.0], [6.26, 6.13, 0.0], [4.47, 4.29, 0.0], [6.26, 2.72, 1.16], [4.47, 0.92, 1.52], [6.26, 8.12, 1.77], [4.47, 6.4, 1.9], [4.47, 6.4, 22.39], [6.26, 8.12, 22.52], [4.47, 0.92, 22.77], [6.26, 2.72, 23.13], [9.83, 0.61, 0.0], [8.04, 7.96, 0.0], [9.83, 6.13, 0.0], [8.04, 4.29, 0.0], [9.83, 2.72, 1.16], [8.04, 0.92, 1.52], [9.83, 8.12, 1.77], [8.04, 6.4, 1.9], [8.04, 6.4, 22.39], [9.83, 8.12, 22.52], [8.04, 0.92, 22.77], [9.83, 2.72, 23.13], [2.68, 4.82, 2.24], [0.89, 3.09, 2.73], [2.68, 1.23, 3.14], [0.89, 8.52, 3.47], [2.68, 6.79, 3.8], [0.89, 5.13, 4.1], [2.68, 3.4, 4.42], [0.89, 1.6, 4.8], [2.68, 8.94, 5.17], [0.88, 7.18, 5.56], [2.68, 5.44, 5.9], [0.89, 3.7, 6.19], [2.68, 1.97, 6.51], [0.89, 0.22, 6.9], [2.68, 7.58, 7.23], [0.88, 5.75, 7.63], [2.7, 3.99, 7.98], [0.9, 2.35, 8.31], [2.69, 0.64, 8.6], [0.93, 7.92, 8.98], [2.74, 6.1, 9.15], [0.97, 4.34, 9.81], [2.69, 2.71, 10.25], [0.9, 1.02, 10.37], [2.73, 8.32, 10.55], [0.91, 8.48, 12.11], [2.7, 1.12, 12.17], [0.97, 2.95, 12.17], [2.83, 4.67, 12.59], [0.93, 6.36, 13.43], [2.69, 8.15, 13.68], [0.92, 0.92, 13.94], [2.72, 2.63, 14.13], [0.92, 4.22, 14.48], [2.73, 5.99, 14.93], [0.9, 7.87, 15.35], [2.7, 0.54, 15.67], [0.91, 2.26, 16.01], [2.7, 3.95, 16.31], [0.91, 5.7, 16.62], [2.7, 7.49, 17.0], [0.91, 0.16, 17.4], [2.69, 1.92, 17.77], [0.9, 3.66, 18.1], [2.69, 5.39, 18.39], [0.9, 7.13, 18.72], [2.69, 8.89, 19.1], [0.9, 1.57, 19.49], [2.68, 3.36, 19.86], [0.9, 5.1, 20.19], [2.68, 6.77, 20.5], [0.9, 8.5, 20.81], [2.68, 1.2, 21.15], [0.9, 3.08, 21.56], [2.68, 4.81, 22.06], [6.26, 4.82, 2.23], [4.47, 3.09, 2.73], [6.26, 1.22, 3.14], [4.47, 8.52, 3.47], [6.27, 6.79, 3.8], [4.48, 5.13, 4.1], [6.27, 3.39, 4.42], [4.48, 1.6, 4.8], [6.27, 8.93, 5.19], [4.48, 7.18, 5.55], [6.29, 5.43, 5.89], [4.48, 3.69, 6.18], [6.27, 1.97, 6.53], [4.48, 0.22, 6.89], [6.27, 7.54, 7.28], [4.52, 5.74, 7.59], [6.25, 4.01, 8.01], [4.48, 2.33, 8.31], [6.26, 0.62, 8.64], [4.48, 7.92, 8.93], [6.17, 6.04, 9.4], [4.44, 4.31, 9.85], [6.23, 2.72, 10.24], [4.48, 1.0, 10.37], [6.22, 8.21, 10.61], [4.27, 6.37, 10.99], [4.46, 8.48, 12.16], [6.24, 1.11, 12.16], [4.51, 2.92, 12.17], [6.19, 4.82, 11.95], [4.55, 6.36, 13.32], [6.27, 8.16, 13.68], [4.48, 0.92, 13.96], [6.26, 2.64, 14.11], [4.52, 4.26, 14.46], [6.28, 6.01, 14.96], [4.49, 7.85, 15.33], [6.26, 0.54, 15.68], [4.48, 2.27, 16.0], [6.26, 3.95, 16.31], [4.49, 5.7, 16.64], [6.26, 7.5, 17.02], [4.48, 0.16, 17.4], [6.26, 1.91, 17.78], [4.48, 3.66, 18.11], [6.26, 5.39, 18.41], [4.47, 7.13, 18.73], [6.26, 8.89, 19.11], [4.47, 1.56, 19.49], [6.26, 3.36, 19.87], [4.47, 5.1, 20.2], [6.26, 6.77, 20.5], [4.47, 8.5, 20.82], [6.26, 1.2, 21.15], [4.47, 3.07, 21.55], [6.26, 4.81, 22.06], [9.83, 4.82, 2.23], [8.05, 3.09, 2.73], [9.83, 1.22, 3.14], [8.05, 8.52, 3.48], [9.83, 6.79, 3.8], [8.05, 5.12, 4.1], [9.83, 3.4, 4.43], [8.05, 1.6, 4.8], [9.83, 8.93, 5.2], [8.06, 7.17, 5.59], [9.82, 5.43, 5.91], [8.05, 3.71, 6.21], [9.83, 1.98, 6.53], [8.05, 0.23, 6.9], [9.84, 7.55, 7.31], [8.04, 5.75, 7.72], [9.83, 4.02, 8.04], [8.04, 2.35, 8.32], [9.84, 0.65, 8.61], [8.02, 7.94, 8.96], [9.89, 6.09, 9.37], [8.01, 4.3, 9.87], [9.86, 2.76, 10.26], [8.03, 1.04, 10.37], [9.8, 8.39, 10.53], [7.92, 6.43, 10.93], [8.03, 8.53, 12.14], [9.84, 1.2, 12.17], [7.94, 2.93, 12.16], [9.76, 4.46, 12.65], [7.98, 6.34, 13.3], [9.83, 8.22, 13.71], [8.03, 0.93, 13.96], [9.83, 2.6, 14.19], [8.02, 4.25, 14.48], [9.8, 6.0, 14.97], [8.04, 7.85, 15.33], [9.84, 0.54, 15.69], [8.04, 2.27, 16.02], [9.84, 3.95, 16.31], [8.04, 5.69, 16.66], [9.84, 7.49, 17.01], [8.05, 0.16, 17.4], [9.84, 1.92, 17.77], [8.05, 3.66, 18.11], [9.84, 5.39, 18.39], [8.05, 7.13, 18.73], [9.84, 8.89, 19.1], [8.05, 1.56, 19.49], [9.84, 3.36, 19.86], [8.05, 5.1, 20.2], [9.84, 6.77, 20.5], [8.05, 8.5, 20.82], [9.84, 1.2, 21.15], [8.05, 3.07, 21.56], [9.83, 4.81, 22.06], [1.66, 6.24, 11.17], [-0.57, 6.42, 11.67]]}, "notes_on_the_results": {"doubts": ["For S as an interstitial, or on a site beside an interstitial Cu atom, at the boundary: in this narrow cell it can travel through its periodic image, by a closed row of displaced atoms or by leaving a part of itself behind, which is no lone defect's route. Such forms, and the hops whose proposed paths do so, were set aside. ", "For S as an interstitial, or on a site beside an interstitial Cu atom, at the boundary: its highest hop along [1-50] moves 4 atoms at once, by 8.0 Å in all, in a cell only 9.1 Å wide, so its barrier may depend on that width."]}, "run_times": ["search for forms and paths on the learned potential PET-MAD, 34 runs (107 to 205 atoms): 2 to 5,277 s each on 8 vCPUs (AMD EPYC, AMD EPYC 9755, Intel Xeon).", "search for forms and paths on the learned potential PET-MAD, 4 runs (203 to 205 atoms): 49 to 9,945 s each on 16 vCPUs (AMD EPYC, AMD EPYC 9755, Intel Xeon).", "force constants on the learned potential PET-MAD, from which DFT's optimiser starts, 38 runs (203 to 205 atoms): 63 to 467 s each on 8 vCPUs (AMD EPYC, AMD EPYC 9755, Intel Xeon).", "r²SCAN relaxations of forms, paths and saddles in the DFT code, 46 runs (203 to 205 atoms): 13 to 180 s each on one H100.", "r²SCAN single point, with a search for lower electronic states, in the DFT code, 22 runs (107 to 205 atoms): 41 to 66 s each on one H100.", "PBEsol stresses of the perfect crystal, for its lattice, in the DFT code (1 atoms): 4 s on 16 vCPUs (AMD EPYC).", "PBEsol single point, with a search for lower electronic states, in the DFT code, 9 runs (203 to 205 atoms): 30 to 39 s each on one H100.", "RPBE stresses of the perfect crystal, for its lattice, in the DFT code (1 atoms): 5 s on 16 vCPUs (AMD EPYC).", "RPBE single point, with a search for lower electronic states, in the DFT code, 9 runs (203 to 205 atoms): 32 to 43 s each on one H100.", "r²SCAN single point, with a search for lower electronic states, in the DFT code, 4 runs (107 to 204 atoms): 30 to 47 s each on one H200.", "PBEsol single point, with a search for lower electronic states, in the DFT code (204 atoms): 31 s on one H200.", "RPBE single point, with a search for lower electronic states, in the DFT code (204 atoms): 33 s on one H200.", "r²SCAN relaxations of forms, paths and saddles in the DFT code, 4 runs (107 to 108 atoms): 102 to 197 s each on 8 vCPUs (AMD EPYC).", "PBEsol single point, with a search for lower electronic states, in the DFT code, 4 runs (107 to 108 atoms): 311 to 346 s each on 8 vCPUs (AMD EPYC).", "RPBE single point, with a search for lower electronic states, in the DFT code, 4 runs (107 to 108 atoms): 335 to 354 s each on 8 vCPUs (AMD EPYC).", "r²SCAN single point, with a search for lower electronic states, in the DFT code (108 atoms): 371 s on 16 vCPUs (AMD EPYC)."]}